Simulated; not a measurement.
{"formula": "SrLaON", "space_group": "Pmma", "property": "Bader charges", "method": {"name": "r²SCAN, with Bader's analysis of the density", "program": "our DFT code", "known_error": "In our tests on over 100 crystals, our DFT code's and VASP's mean charges of an element differed by 0.01 e in the median, and by about 0.3 e at most, in perchlorates, where our DFT code's match a calculation with all the electrons."}, "notes": ["A Bader charge is not an oxidation state: in a salt it's usually smaller, and in an alloy it also counts how the atoms share the space.", "Our own script averages the atoms' charges, and gives any maximum of the density on a bond between two like atoms of a non-metal or metalloid to those atoms.", "The remaining notes are on the crystal's structure and ground state.", "The gap in r²SCAN is typically 20 to 30% too narrow, by our tests."], "values": {"mean_charges_e": {"Sr": 1.49, "La": 1.84, "O": -1.48, "N": -1.85}, "mean_basin_volumes_Å3": {"Sr": 19.0, "La": 23.0, "O": 18.8, "N": 22.4}}, "structure": {"cell": {"a": 5.213, "b": 4.547, "c": 7.022}, "sites": [["Sr", "2e", 0.25, 0, 0.1787], ["La", "2f", 0.25, 0.5, 0.6779], ["O", "2e", 0.25, 0, 0.8217], ["N", "2f", 0.25, 0.5, 0.3483]], "relaxed_in": "r²SCAN", "starting_structure": "a calculated one from the Open Quantum Materials Database"}, "ground_state": {"method": "r²SCAN", "program": "our DFT code", "energy_above_hull_meV_per_atom": 91, "magnetic_order": "none"}, "run_times": {"this_property": ["Our DFT code, r²SCAN single point with Bader charges (8 atoms, 240 k-points): 23 s on 4 vCPUs (Intel Xeon)."]}}